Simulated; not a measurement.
{"formula": "CrCo4Ni", "space_group": "P4/mmm", "property": "electric field gradients and quadrupole couplings", "method": {"name": "r²SCAN", "program": "our DFT code", "known_error": "In our tests on 74 crystals, none a known magnet or with a U, 83 quadrupole couplings lay typically 10% from the measured ones, but small ones can be far off, and in four salts with nearly degenerate d orbitals Fe's Mössbauer splittings were mostly 1.6 to 3 times too large."}, "notes": ["The gradients are for atoms at rest. Vzz is the tensor's principal value of largest size. A coupling is the size of eQVzz/h, for the isotope's tabulated quadrupole moment Q (Stone, IAEA, INDC(NDS)-0833, 2021). A site's number counts its element's sites in the structure's order.", "The gradient at Ni is less sure than the known error says. In our repeats of gradients over 0.3 × 10²¹ V/m² that passed our other checks, our DFT code's and VASP's sizes differed by over a quarter at 17 of 48 sites of Ni and 12 of 44 of Ir, against 4% of all others.", "The gradients are those of the magnetic state, whose order, uneven filling of the orbitals or slight distortion can give a site a gradient or an asymmetry that the structure's symmetry forbids. Where it makes a site's atoms differ, the largest is given. An NQR line leaves out the hyperfine field of that order, which would split it.", "The remaining notes are on the crystal's structure and ground state.", "r²SCAN puts the magnetic metals Cr, Fe and Co too low in energy beside many of their compounds, so one that has been made can seem unstable, most of all where that element is among its competing phases.", "r²SCAN can give a metal moments that are too large, or that the real one lacks, and can choose the wrong order."], "caution": "Some of these results are doubtful; see the notes after them.", "values": {"sites": {"Cr": {"Vzz_1e21_V_per_m2": 0.23, "asymmetry": 0.0, "isotope": "53Cr", "quadrupole_coupling_size_MHz": 0.844, "highest_NQR_line_MHz": 0.422}, "Co1": {"Vzz_1e21_V_per_m2": 1.67, "asymmetry": 0.0, "Vzz_axis": "along c", "isotope": "59Co", "quadrupole_coupling_size_MHz": 16.9, "highest_NQR_line_MHz": 3.62}, "Co2": {"Vzz_1e21_V_per_m2": -0.96, "asymmetry": 0.0, "Vzz_axis": "along c", "isotope": "59Co", "quadrupole_coupling_size_MHz": 9.73, "highest_NQR_line_MHz": 2.08}, "Ni": {"Vzz_1e21_V_per_m2": -0.53, "asymmetry": 0.0, "isotope": "61Ni", "quadrupole_coupling_size_MHz": 2.06, "highest_NQR_line_MHz": 1.03}}}, "structure": {"cell": {"a": 2.462, "c": 10.683}, "sites": [["Cr", "1a", 0, 0, 0], ["Co", "2g", 0, 0, 0.3342], ["Co", "2h", 0.5, 0.5, 0.173], ["Ni", "1d", 0.5, 0.5, 0.5]], "relaxed_in": "r²SCAN", "starting_structure": "a calculated one from the Alexandria database"}, "ground_state": {"method": "r²SCAN", "program": "our DFT code", "energy_above_hull_meV_per_atom": 148, "magnetic_order": "ferromagnetic", "kind_of_order_is_decided_in_this_method": false}, "notes_on_the_results": {"notes": ["At Co2, a coarser mesh of k-points changes the gradient by 6%.", "By Löwdin's projections, Co1's d orbitals hold 7.73 electrons, and dxy + dx²−y² − (dxz + dyz)/2 − dz² is +0.05, with z along the axis of Vzz; Co2's d orbitals hold 7.77 electrons, and dxy + dx²−y² − (dxz + dyz)/2 − dz² is 0.00, with z along the axis of Vzz. These counts move charge from anions to cations, so they compare only between sites with like neighbours, and to about 0.03 electron. A positive imbalance makes Vzz more positive, but uneven p orbitals, which aren't counted, often outweigh it.", "At Cr and Ni, a coarser mesh of k-points may change the gradient by up to a quarter, or by 0.04 × 10²¹ V/m² where it is small.", "The remaining notes are on the crystal's structure and ground state.", "The magnetic order is undecided, since the lowest states are too close to rank with confidence."]}, "run_times": {"this_property": ["Our DFT code, r²SCAN single point with electric field gradients, 2 runs (6 atoms, spin-polarised): 37 s (2,704 k-points) and 72 s (6,250 k-points) on 16 vCPUs (AMD EPYC).", "Our DFT code, r²SCAN single point (6 atoms, 1,568 k-points, spin-polarised): 91 s on 4 vCPUs (AMD EPYC).", "Together these used 35 vCPU-minutes."]}}